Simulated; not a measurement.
{"formula": "NbVW2S8", "space_group": "Pmm2", "property": "magnetic ground state among collinear orders", "method": {"name": "r²SCAN+rVV10", "program": "dft", "known_error": "On metals of V to Ni other than oxides and halides in our tests, it told rightly whether a magnet has a net moment or is an antiferromagnet in 82 of 96, made strong magnets' net moments 14% too large on average, and gave moments to 13 of 22 that have no magnetic order. Its competing phases and elements may have used any of our builds. Put on one zero, their energies agreed within 0.13 meV per atom in nine of ten, but about one magnetic run in fifty ended in another state."}, "notes": ["The moments are spins alone, and a site's is that within a sphere whose radius is about 0.4 of its atom's shortest bond.", "A label such as W1 counts that element's sites, in the structure's order.", "The values with spin–orbit coupling rest on a further run, with no atom moved and the spins started along c. All the others leave it out.", "Plain r²SCAN's moments in the antiferromagnetic metals that we tested were about right where the measured ones are large, but 1 to 2 μB too high where those are about 2 μB or less. Plain r²SCAN also gives moments, small or large, to many metals that have no magnetic order.", "Without a U, r²SCAN+rVV10 can turn an insulating sulfide or selenide with moments into a metal, as r²SCAN did GaV₄S₈ in our tests, though most such metals had no gap in HSE06 either."], "caution": "Some of these results are doubtful; see the notes after them.", "values": {"magnetic_order": "antiferromagnetic", "kind_of_order_is_decided_in_this_method": true, "net_moment_μB_per_formula_unit": 0.0, "site_moments_μB": {"Nb": [0.12, -0.12], "V": [0.63, -0.63], "W1": [0.07, -0.07], "W2": [0.13, -0.13], "S4": [0.03, -0.03]}, "with_spin_orbit": {"sizes_of_spin_moments_μB": {"Nb": 0.15, "V": 0.63}}, "without_it_on_the_same_k_points": {"sizes_of_spin_moments_μB": {"Nb": 0.16, "V": 0.63}}, "list_of_orders": [{"order": "the ground state's order (spins opposed in none of the V–V pairs at 3.21 Å, all at 5.59 Å and none at 12.23 Å)", "energy_meV_per_magnetic_atom": -0.9}, {"order": "parallel spins", "energy_meV_per_magnetic_atom": 0}, {"order": "spins opposed in none of the V–V pairs at 3.21 Å, all at 5.59 Å and all at 12.23 Å", "energy_meV_per_magnetic_atom": 3.1}, {"order": "spins opposed in none of the V–V pairs at 3.21 Å, none at 5.59 Å and all at 12.23 Å", "energy_meV_per_magnetic_atom": 6.2}, {"order": "spins opposed in all of the V–V pairs at 3.21 Å, all at 5.59 Å and all at 12.23 Å (0.2 μB on V)", "energy_meV_per_magnetic_atom": 32}]}, "structure": {"cell": {"a": 3.211, "b": 12.253, "c": 5.59}, "sites": [["Nb", "1a", 0, 0, 0], ["V", "1b", 0, 0.5, 0.3489], ["W", "1c", 0.5, 0, 0.5123], ["W", "1d", 0.5, 0.5, 0.8325], ["S", "2g", 0, 0.1256, 0.3445], ["S", "2g", 0, 0.3776, 0.0108], ["S", "2h", 0.5, 0.1297, 0.8347], ["S", "2h", 0.5, 0.377, 0.5011]], "relaxed_in": "r²SCAN+rVV10", "starting_structure": "a calculated one, made by putting other elements into a structure from the Materials Project or the Crystallography Open Database and relaxing it with the learned potential PET-OMat"}, "ground_state": {"method": "r²SCAN+rVV10", "program": "dft", "energy_above_hull_meV_per_atom": 43}, "notes_on_the_results": {"notes": ["By their coarse meshes of k-points, the list's energies can be several meV off.", "Spins are parallel out to 3.21 Å, and opposed in all of the V–V pairs at 5.59 Å and in none at 6.42 Å. The spins form alternating (001) layers, 5.6 Å apart.", "This is the lowest state found from 15 collinear starts. The list's distances and energies, per V, are from rougher runs with fewer k-points, on the structure relaxed from parallel spins. With the two compared states relaxed and with the full k-points, this state lies 5.8 meV per V below parallel spins. The list leaves out further states, from +18.6 up."]}}